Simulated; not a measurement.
{"formula": "LaCoCu", "space_group": "P2_1/c", "property": "Bader charges", "method": {"name": "r²SCAN, with Bader's analysis of the density", "program": "our DFT code", "known_error": "In our tests on over 100 crystals, our DFT code's and VASP's mean charges of an element differed by 0.01 e in the median, and by about 0.3 e at most, in perchlorates, where our DFT code's match a calculation with all the electrons."}, "notes": ["A Bader charge is not an oxidation state: in a salt it's usually smaller, and in an alloy it also counts how the atoms share the space.", "Our own script averages the atoms' charges, and gives any maximum of the density on a bond between two like atoms of a non-metal or metalloid to those atoms.", "Electrons between the atoms, as in an electride, count as an atom's unless the density has a maximum there.", "The remaining notes are on the crystal's structure and ground state.", "r²SCAN puts the magnetic metals Cr, Fe and Co too low in energy beside many of their compounds, so one that has been made can seem unstable, most of all where that element is among its competing phases.", "r²SCAN can give a metal moments that are too large, or that the real one lacks, and can choose the wrong order."], "structure": {"cell": {"a": 5.927, "b": 5.499, "c": 7.59, "beta": 112.37}, "sites": [["La", "4e", 0.2061, 0.1156, 0.3805], ["Co", "4e", 0.1796, 0.602, 0.5333], ["Cu", "4e", 0.4005, 0.6015, 0.3086]], "relaxed_in": "r²SCAN", "starting_structure": "a calculated one from the Alexandria database"}, "values": {"mean_charges_e": {"La": 1.25, "Co": -0.64, "Cu": -0.62}, "mean_basin_volumes_Å3": {"La": 22.0, "Co": 17.1, "Cu": 18.2}}, "ground_state": {"method": "r²SCAN", "program": "our DFT code", "energy_above_hull_meV_per_atom": 146, "magnetic_order": "antiferromagnetic"}, "run_times": {"this_property": ["Our DFT code, r²SCAN single point with Bader charges (12 atoms, 420 k-points, spin-polarised): 4.8 min on 16 vCPUs (Intel Xeon)."]}}